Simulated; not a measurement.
{"formula": "MgZr2C", "space_group": "P6_3/mmc", "property": "surface energy and work function", "of": {"face": "(1 0 -1 0)", "termination": "Mg (out of MgZr2), with 2 Zr (out of MgZr2) at 0.96 Å and 2 C at 1.92 Å beneath it as cut"}, "method": {"name": "r²SCAN on a slab", "program": "dft", "known_error": "In our r²SCAN tests on four faces of Fe and Ni, work functions were 0.25 to 1.0 eV too low, and Fe's mean surface energy matched measurement; other magnets' are untested."}, "notes": ["The slab was started in the crystal's magnetic order, and no other was tried at the face.", "The surface stress is rough: in our test on one face of a metal, it went from 0.8 to 1.9 N/m with the mesh and the thickness.", "The cut isn't flat, but goes round some atoms.", "The cut breaks 22.6 Zr–Zr (3.15 to 3.33 Å), 7.5 Mg–Mg (3.33 Å), 7.5 Mg–Zr (3.35 Å) and 7.5 Zr–C (2.29 Å) bonds per nm², for the two new faces together.", "The slab is bare and stoichiometric. A learned potential (PET-OMat) chose its cut and starting positions, from which r²SCAN relaxed it. A reconstruction may have been missed, and no other thickness was tried."], "caution": "The crystal's structure or ground state is in some doubt; see the notes after the results.", "structure": {"cell": {"a": 3.331, "c": 15.937}, "sites": [["Mg", "2c", "1/3", "2/3", 0.25], ["Zr", "4f", "1/3", "2/3", 0.5782], ["C", "2a", 0, 0, 0]], "relaxed_in": "r²SCAN", "starting_structure": "a calculated one, made by putting other elements into a structure from the Materials Project or the Crystallography Open Database and relaxing it with the learned potential PET-OMat", "slab": {"atoms": 32, "thickness_A": 11.5, "surface_cell": {"a": 3.33, "b": 15.94, "gamma": 90.0}}}, "values": {"surface_energy_J_per_m2": 1.57, "work_function_eV": 3.64, "tensile_surface_stress_averaged_over_directions_N_per_m": 1.1, "outer_atoms_move_out_from_slab_middle_A": {"Mg": -0.49}}, "ground_state": {"method": "r²SCAN", "program": "dft", "energy_above_hull_meV_per_atom": 29, "magnetic_order": "ferromagnetic", "kind_of_order_is_decided_in_this_method": false}, "notes_on_the_results": {"notes": ["The remaining notes are on the crystal's structure and ground state.", "The crystal lies 29 meV per atom above another structure of this formula, one from Alexandria in space group R-3m.", "The magnetic order is undecided, since a rougher run with opposed spins, which are slight within the atomic spheres, ended near or below parallel spins and wasn't followed up. DFT often gives a metal weak moments that the real one lacks, so this one's may not be real."]}, "run_times": {"this_property": ["The learned potential PET-OMat, first guess at the structure, which DFT may not use (8 atoms): 11 s on 4 vCPUs (AMD EPYC).", "The learned potential PET-OMat, screening and relaxations of candidate slabs, 3 runs (at most 96 atoms): from 42 s (1 face) to 2.0 min (14 faces) on 16 vCPUs, summing to 3.5 min.", "r²SCAN relaxation in a fixed cell, 3 runs (spin-polarised, cell with vacuum): from 16 s (8 atoms, 121 k-points, 4 steps) to 5.4 min (32 atoms, 33 k-points, 5 steps) on 16 vCPUs (Intel Xeon), summing to 8.4 min.", "r²SCAN single point (8 atoms, 289 k-points, spin-polarised, cell with vacuum): 65 s on 4 vCPUs (Intel Xeon).", "r²SCAN single point, 5 runs (spin-polarised): from 19 s (8 atoms, 1,445 k-points) to 4.3 min (32 atoms, 68 k-points, cell with vacuum) on 16 vCPUs, summing to 13 min.", "Together these used 6.8 vCPU-hours.", "These runs were for 3 cuts of its faces together."]}}